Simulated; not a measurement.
{"formula": "GdCuW2O8", "space_group": "P-1", "property": "band gap and magnetic moments under pressure", "method": {"name": "r²SCAN, from cells of slightly less and more volume with the shape and atoms relaxed, at 0 K", "program": "dft", "known_error": "In our tests of r²SCAN on nine mostly stiff crystals without moments, the gap's dE/d ln V was on average 1.0 eV from the measured one and its dE/dP 7 meV per GPa, though a soft crystal's error per GPa can be many times that, and those tests say nothing of a magnet's slopes."}, "notes": ["The slopes leave out spin–orbit coupling, which can change them.", "The remaining notes are on the crystal's structure and ground state.", "r²SCAN binds monovalent Cu in oxides too weakly against divalent Cu and the metal, by about 0.1 eV for each Cu atom in our test against measurement. So it makes Cu₂O unstable against CuO and Cu, though the real one is stable.", "The gap in r²SCAN is typically 20 to 30% too narrow, by our tests.", "r²SCAN can choose the wrong magnetic order, or give one to a crystal that really has none."], "caution": "Some of these results are doubtful; see the notes after them.", "structure": {"cell": {"a": 7.018, "b": 7.282, "c": 7.394, "alpha": 114.45, "beta": 115.82, "gamma": 90.59}, "sites": [["Gd", "2i", 0.1767, 0.2849, 0.4512], ["Cu", "2i", 0.2735, 0.6835, 0.0588], ["W", "2i", 0.2521, 0.2957, 0.0189], ["W", "2i", 0.3524, 0.8926, 0.7055], ["O", "2i", 0.0304, 0.3072, 0.0822], ["O", "2i", 0.1363, 0.9845, 0.8017], ["O", "2i", 0.172, 0.3351, 0.7756], ["O", "2i", 0.1807, 0.6349, 0.558], ["O", "2i", 0.2868, 0.9821, 0.504], ["O", "2i", 0.3842, 0.1827, 0.2616], ["O", "2i", 0.4489, 0.5432, 0.2419], ["O", "2i", 0.4845, 0.8288, 0.0171]], "relaxed_in": "r²SCAN", "starting_structure": "a measured one from the Crystallography Open Database"}, "values": {"gap_slope_with_pressure_meV_per_GPa": null, "gap_slope_with_log_volume_eV": null, "least_direct_gap_slope_with_log_volume_eV": null, "log_moment_slope_with_log_volume": 0.01, "hydrostatic_bulk_modulus_GPa": 117}, "ground_state": {"method": "r²SCAN", "program": "dft", "energy_above_hull_meV_per_atom": 21, "band_gap_eV": 1.54, "band_gap_with_spin_orbit_eV": 1.48, "magnetic_order": "ferromagnetic", "kind_of_order_is_decided_in_this_method": false}, "notes_on_the_results": {"notes": ["With 2% less and more volume (steps of 0.02 in ln V), and the shape and atoms relaxed, in the same magnetic order, the pressure changes by +2.41 and −2.25 GPa, which is a bulk modulus of 117 GPa. Each 1% of volume changes a by 0.24%, b by 0.30% and c by 0.44%, and the angles too.", "The r²SCAN gap changes by −8 meV when squeezed and by −8 meV when stretched. Those make no single slope. The squeezed side alone gives a dE/d ln V of 0.39 eV and the stretched side −0.41, and neither counts as a result.", "The least direct gap changes by +1 meV when squeezed and by −16 meV when stretched. Those make no single slope. The squeezed side alone gives a dE/d ln V of −0.05 eV and the stretched side −0.78, and neither counts as a result.", "The integral of the spin density's size, which is 0.59 μB per atom, changes by −0.03% when squeezed and by +0.03% when stretched, so d ln m/d ln V is 0.01. The net moment doesn't change.", "The remaining notes are on the crystal's structure and ground state.", "The magnetic order is undecided, since the lowest states are too close to rank with confidence."]}, "run_times": {"this_property": ["r²SCAN relaxation in a fixed cell, 11 runs (24 atoms, 150 k-points, spin-polarised): from 84 s (4 steps) to 4.7 min (6 steps) on 16 vCPUs (AMD EPYC), summing to 26 min.", "r²SCAN single point with band energies, 3 runs (24 atoms, 150 k-points, spin-polarised): from 39 s (bands at 41 k-points) to 55 s (bands at 86 k-points) on 16 vCPUs (AMD EPYC), summing to 2.2 min.", "Together these used 7.5 vCPU-hours."]}}